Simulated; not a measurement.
{"formula": "CaMo3O(PO4)3", "space_group": "P2_1/m", "property": "band gap and magnetic moments under pressure", "method": {"name": "r²SCAN+U (U = 2.7 eV on Mo), from cells of slightly less and more volume with the shape and atoms relaxed, at 0 K", "program": "dft", "known_error": "In our tests of r²SCAN on nine mostly stiff crystals without moments, the gap's dE/d ln V was on average 1.0 eV from the measured one and its dE/dP 7 meV per GPa, though a soft crystal's error per GPa can be many times that, and those tests say nothing of a magnet's slopes."}, "notes": ["The remaining notes are on the crystal's structure and ground state.", "The gap in r²SCAN+U may be too narrow, but a U on Mo or W can also open a gap in a crystal that is really a metal.", "r²SCAN+U can choose the wrong magnetic order, or give one to a crystal that really has none."], "caution": "Some of these results are doubtful; see the notes after them.", "values": {"gap_slope_with_pressure_meV_per_GPa": null, "gap_slope_with_log_volume_eV": null, "least_direct_gap_slope_with_log_volume_eV": null, "log_moment_slope_with_log_volume": 0.07, "hydrostatic_bulk_modulus_GPa": 65.5}, "structure": {"cell": {"a": 7.51, "b": 6.612, "c": 10.638, "beta": 99.42}, "sites": [["Ca", "2e", 0.3452, 0.25, 0.8073], ["Mo", "2a", 0, 0, 0], ["Mo", "2e", 0.3515, 0.25, 0.2108], ["Mo", "2e", 0.7617, 0.25, 0.4397], ["P", "2e", 0.2186, 0.25, 0.4989], ["P", "2e", 0.6748, 0.25, 0.1094], ["P", "2e", 0.7465, 0.25, 0.7636], ["O", "2e", 0.0295, 0.25, 0.4189], ["O", "2e", 0.1084, 0.25, 0.102], ["O", "2e", 0.3614, 0.25, 0.41], ["O", "2e", 0.4822, 0.25, 0.0343], ["O", "2e", 0.6425, 0.25, 0.2506], ["O", "2e", 0.8165, 0.25, 0.6387], ["O", "2e", 0.9173, 0.25, 0.8711], ["O", "4f", 0.2262, 0.5526, 0.9085], ["O", "4f", 0.2511, 0.0675, 0.591], ["O", "4f", 0.3745, 0.5697, 0.2158]], "relaxed_in": "r²SCAN+U (U = 2.7 eV on Mo)", "starting_structure": "a calculated one from the Alexandria database"}, "ground_state": {"method": "r²SCAN+U", "program": "dft", "energy_above_hull_meV_per_atom": 43, "band_gap_eV": 1.94, "magnetic_order": "ferrimagnetic", "kind_of_order_is_decided_in_this_method": false}, "notes_on_the_results": {"notes": ["With 2% less and more volume (steps of 0.02 in ln V), and the shape and atoms relaxed, in the same magnetic order, the pressure changes by +1.25 and −1.37 GPa, which is a bulk modulus of 65.5 GPa. Each 1% of volume changes a by 0.94%, b by 0.08% and c by −0.01%, and the angles too.", "The r²SCAN+U gap changes by +100 meV when squeezed and by −53 meV when stretched. Those make no single slope. The squeezed side alone gives a dE/d ln V of −5.01 eV and the stretched side −2.65, and neither counts as a result.", "The least direct gap changes by +100 meV when squeezed and by −50 meV when stretched. Those make no single slope. The squeezed side alone gives a dE/d ln V of −5.00 eV and the stretched side −2.50, and neither counts as a result.", "The integral of the spin density's size, which is 0.45 μB per atom, changes by −0.14% when squeezed and by +0.14% when stretched, so d ln m/d ln V is 0.07. The net moment doesn't change.", "The remaining notes are on the crystal's structure and ground state.", "The magnetic order is undecided, since the lowest states are too close to rank with confidence.", "The gap depends on the order: in r²SCAN+U and on the same k-points, another state, with opposed spins and no net moment, has a gap that is 0.23 eV wider.", "A U works against bonds between atoms of Mo or W, and favours moments in their place. In this crystal, atoms of Mo or W have moments, and their polyhedra share edges or faces. Not all such neighbours really bond. But if these do, their moments, their couplings and the gap may be false, and a form with shorter bonds may be more stable. An oxide may also seem much more stable than it is: of 36 with such moments, the U lowered the energy above the hull in 28, and by over 100 meV per atom in 11."]}, "run_times": {"this_property": ["r²SCAN+U relaxation in a fixed cell, 9 runs (40 atoms, 80 k-points, spin-polarised): from 41 s (2 steps) to 86 s (6 steps) on 16 vCPUs (AMD EPYC), summing to 10 min.", "r²SCAN+U single point with band energies, 3 runs (40 atoms, 80 k-points, spin-polarised): from 32 s (bands at 38 k-points) to 1.8 min (bands at 39 k-points) on 16 vCPUs, summing to 2.9 min.", "Together these used 3.5 vCPU-hours."]}}